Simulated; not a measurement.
{"formula": "CaMnN2", "space_group": "Pnma", "property": "orbital make-up of the electronic states", "method": {"name": "r²SCAN, with Löwdin's projections of the states", "program": "our DFT code", "known_error": "In our tests on 61 crystals, our DFT code and VASP agreed within 0.05 eV on a centre and 1 point on a share nine times in ten, but another choice of orbitals often changes a share by 10 to 60% of itself, and typically moves a centre by 0.1 eV, or by 0.3 for an early metal's d and 0.7 for a metal's p."}, "notes": ["Our DFT code projects the states on free atoms' orbitals, made orthogonal by Löwdin's method, and our own script averages over energy, so counts and shares are approximate.", "A shell's centre is the mean energy of the middle 80% of its filled states, over all its element's atoms, and its marks are the means around their 10% and 90% points. Its count includes its share of the bonds, so a formally empty shell has one too.", "What a shell has below the lowest energy that is counted, as in the 2s bands of N, O and F, is left out, so its count can be short.", "Energies are from the Fermi level, and states are counted down to −12 eV. A shell may have gaps between its marks, so its centre is a mean and needn't be a level. Weight in a distant band can pull a mark far out, and the centre too.", "Densities of states are of both spins, and are converged to about 5%, except beside narrow peaks and in dips. Those at the Fermi level are averaged over about 0.1 eV, so beside a steep edge they take in its tail.", "The rest of the states lies in shells that aren't named, such as most elements' outer s, or in no orbital, as between the atoms. Most metals' empty p shells aren't projected on, so their neighbours' counts and shares take in part of that weight.", "The empty d shell of Ca is projected on for the shares, and not for the counts.", "The d shell of Ca is wide enough to take in part of the neighbours' states, so its weight at the Fermi level can be too high.", "The remaining notes are on the crystal's structure and ground state.", "r²SCAN can give a metal moments that are too large, or that the real one lacks, and can choose the wrong order."], "caution": "The crystal's structure or ground state is in some doubt; see the notes after the results.", "values": {"filled_shells": {"Mn 3d": {"electrons_per_atom": 5.3, "centre_eV": -3.76, "lower_mark_eV": -6.0, "upper_mark_eV": -0.9}, "N 2p": {"electrons_per_atom": 4.3, "centre_eV": -4.15, "lower_mark_eV": -6.0, "upper_mark_eV": -1.8}}, "states_at_the_fermi_level_per_eV_per_atom": 0.28, "mean_states_per_eV_per_atom_in_ranges_from_the_fermi_level": {"−1.5 to 0 eV": 0.28, "−0.3 to 0 eV": 0.33, "0 to 0.3 eV": 0.29, "0 to 1.5 eV": 0.46}, "shares_at_the_fermi_level_percent": {"Mn 3d": 53, "N 2p": 34, "Ca 3d": 7, "the rest": 6}, "states_at_the_fermi_level_per_eV_per_atom_of_its_element": {"Ca 3d": 0.076, "Mn 3d": 0.6, "N 2p": 0.19}}, "structure": {"cell": {"a": 5.586, "b": 3.202, "c": 11.373}, "sites": [["Ca", "4c", 0.0604, 0.25, 0.1605], ["Mn", "4c", 0.38, 0.25, 0.9401], ["N", "4c", 0.2133, 0.25, 0.5182], ["N", "4c", 0.2693, 0.25, 0.8025]], "relaxed_in": "r²SCAN", "starting_structure": "a calculated one from the Alexandria database"}, "ground_state": {"method": "r²SCAN", "program": "our DFT code", "energy_above_hull_meV_per_atom": 104, "magnetic_order": "antiferromagnetic"}, "notes_on_the_results": {"notes": ["Within 1.5 eV of the Fermi level the density of states, per eV and atom and averaged over about 0.1 eV, is highest (0.82) at +0.95 eV. It stays above half of that from +0.48 to +1.13 eV. Within 1.5 eV of the Fermi level it is lowest (0.082) at −0.90 eV.", "The remaining notes are on the crystal's structure and ground state.", "Another structure of this formula, one built by analogy with a form of MgMnN₂, in space group R-3m, lies 86 meV per atom below the crystal.", "Without a U, r²SCAN may turn an insulating nitride with moments into a metal: in our tests HSE06 opened a gap of over 0.3 eV in 12 of 40 such metals."]}, "run_times": {"this_property": ["Our DFT code, r²SCAN single point with density of states, 2 runs (16 atoms, 231 k-points, 1,440-point k-mesh for the density of states, spin-polarised): 2.6 to 4.0 min each on 16 vCPUs.", "Of these, the runs added for the analysis of the shells (methods run: r²SCAN) used 65 vCPU-minutes.", "Of these, the runs added for the analysis of the Fermi level (methods run: r²SCAN) used 42 vCPU-minutes.", "A calculation may also rest on runs that weren't added for it."]}}